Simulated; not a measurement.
{"formula": "La3Mg3Ir2Pd", "space_group": "P-62m", "property": "plasma frequency and Fermi velocity", "method": {"name": "r²SCAN", "program": "The DFT code and BoltzTraP2 26.3.1", "known_error": "In our tests on 28 metals, its plasma frequencies missed the measured ones by 13% in the median and were mostly too high, most of all in the magnets Fe and FeSn, at 1.7 and 2.6 times the measured."}, "notes": ["BoltzTraP2 interpolated the bands from 1403 irreducible k-points. The sums over the Fermi surface are at 300 K, without spin–orbit coupling. The plasma frequency is Drude's, unscreened. All electrons are taken to have one mean free path λ, which isn't calculated. Correlations that make electrons heavier are left out."], "values": {"plasma_frequency_eV": 2.71, "rms_fermi_velocity_1e5_m_per_s": 3.32, "resistivity_times_mean_free_path_1e-16_ohm_m2": 24.6, "lowest_plasma_frequency_eV": 2.33, "highest_plasma_frequency_eV": 3.35, "resistivity_times_mean_free_path_along_best_axis_1e-16_ohm_m2": 15.6, "resistivity_times_mean_free_path_along_worst_axis_1e-16_ohm_m2": 34.7}, "structure": {"cell": {"a": 7.586, "c": 4.131}, "sites": [["La", "3f", 0.424, 0, 0], ["Mg", "3g", 0.762, 0, 0.5], ["Ir", "2d", "1/3", "2/3", 0.5], ["Pd", "1a", 0, 0, 0]], "relaxed_in": "r²SCAN", "starting_structure": "a calculated one from the Open Quantum Materials Database"}, "ground_state": {"method": "r²SCAN", "program": "dft", "energy_above_hull_meV_per_atom": 0, "magnetic_order": "none"}, "notes_on_the_results": {"notes": ["The plasma frequency is 2.33 eV in the ab plane and 3.35 along c, with a root mean square of 2.71. On their own k-mesh, these sums have 0.59 states per eV and atom at the Fermi level.", "The resistivity times λ is 34.7 × 10⁻¹⁶ Ω m² in the ab plane and 15.6 along c, with a harmonic mean of 24.6."]}, "run_times": {"this_property": ["r²SCAN single point with band energies (9 atoms, 270 k-points, bands at 42 k-points): 30 s on 4 vCPUs (AMD EPYC).", "r²SCAN single point with band energies, 8 runs (9 atoms, 270 k-points): from 17 s (bands at 108 k-points) to 74 s (bands at 1,403 k-points) on 16 vCPUs (AMD EPYC), summing to 4.0 min.", "BoltzTraP2, band interpolation and Boltzmann transport, 5 runs (9 atoms, 5 bands): from 3 s (42 irreducible k-points) to 19 s (1,403 irreducible k-points) on 4 vCPUs (Intel Xeon), summing to 34 s.", "Together these used 68 vCPU-minutes."]}}